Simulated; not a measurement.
{"fragment": "SiH3SiH2", "formula": "Si2H5", "covered_by": "Br*, 7 in the cell, or 6.2 a nm²", "face": "Mo(110)", "about": "Part of a network of reactions for the thermal atomic layer deposition of Mo on itself. The slab was cut from the crystal at rev-vdW-DF2's lattice (a = 3.149 Å), and is 6.7 Å thick, with its lowest 50% of atoms held. In rev-vdW-DF2's tests of this slab with Cl, CO and an adatom, a finer k-mesh than the energies' moved an energy of adsorption by up to 0.03 eV (1.5%), a wider cell (where the site was the same) by 0.02 eV (0.8%), and more held layers by 0.02 eV (0.9%), where the percentages are of those energies' mean size. ", "method": "Plane-wave PAW DFT in our DFT code. rev-vdW-DF2 made the structures and vibrations, from starts that learned potentials proposed, and r²SCAN+rVV10, optB88-vdW and RPBE are single points on those structures. optB88-vdW is close kin to rev-vdW-DF2, so their agreement shows little. RPBE has no dispersion, so it binds large fragments too weakly, to the slab and to each other. A star marks what is adsorbed. Energies are electronic, with no zero-point energy unless they say so. PET-MAD ran with D3 dispersion. The slab is Mo64, with its lowest 32 atoms held, in a cell of 1.12 nm² by 22.5 Å, with a dipole correction. Its k-mesh is 2×2 shifted for structures and 3×3 for energies, which are extrapolated from a Gaussian smearing of 0.2 eV. Each energy had a search for lower electronic states. rev-vdW-DF2's also tested for a magnet, and the other methods have spin only where it found one. In a bond or a structure the slab's atoms are marked (s) and the layer's (l), and z is from the slab's highest atom under the layer alone. Atoms count as bonded within 1.22 times the sum of their covalent radii plus 0.1 Å, and hollows of different stacking aren't told apart. Wavenumbers are with the slab held still, so by the reduced mass the stretch of a bond to one of its atoms is too low, by up to about half where that atom is much the lighter. The layer is held still too, so the stretch of a heavy atom's bond to one of its light atoms can be several times too low. The layer's copies are spectators, and whatever the equation names is added to them. Every structure has that same count, which stay whole on the slab but are arranged anew, and its energy is taken against the layer alone, as its own search arranged it, which needn't be the lowest way. What is added can squeeze the spectators into the rest of a small cell, which can cost more than on a wide face at this coverage. Only a metal atom that is added, bare or in a complex, may bond to spectators, and not if one of its ligands is their like. Any other bond to one counts as another species, and so as another step. Whether such a layer would form, or last at a process's temperature, isn't tested here.", "the_layer_alone_in_rev-vdW-DF2": {"copies_by_their_bonds": {"Br to 3 Mo": 6, "Br to 4 Mo": 1}}, "known_errors": ["Against 9 binding energies of H, O and small molecules on Ru, Rh and Ir, derived from measurements, the mean absolute error was 0.33 eV (29% of the mean size) in rev-vdW-DF2, 0.49 (43%) in r²SCAN+rVV10, 0.33 (29%) in optB88-vdW and 0.29 (25%) in RPBE. In rev-vdW-DF2, all of them were too strong. RPBE's error is mostly that of NH₃ and two alkanes, which it binds too weakly or not at all. In rev-vdW-DF2, 7 differences between them of over 0.2 eV (0.61 on average) were 25% off, and 100% had the right sign. So rev-vdW-DF2 missed our pass mark (0.2 eV and 25%, with differences under 50% off and 85% right in sign). Trends between faces are barely tested. No measured case had a halogen, a precursor or a large ligand, or was on Mo or a compound.", "That check is of clean faces. Among spectators only two values were checked, water's binding among O on Ru and CO's barrier to burning among O on Rh (with 0.44 of a layer, against the measured 0.5), and the mean absolute error was 0.18 eV (20% of the mean size) in rev-vdW-DF2, 0.33 (37%) in r²SCAN+rVV10, 0.18 (21%) in optB88-vdW and 0.27 (30%) in RPBE. These are too few for a pass.", "A lower arrangement may exist. A fragment that is no step's reactant has seldom had such a start.", "Of 161 random states and tops on covered faces, a search twice as long from another seed found one lower by over 0.1 eV for 29 (18%), by 1.12 eV at most, and only a higher one for 25. It found one for 1 of the 2 that had none.", "In 14 random cases with no spin in the narrower cells, VASP's r²SCAN+rVV10 gave the saddles' heights over their two ends within 0.008 eV of this program's on average (1.0% of their mean size), and 0.04 eV at worst."], "search": "The learned potential PET-MAD relaxed 72 starts, and then 48 changes to the lowest. Some were set aside, as it broke up (36 starts); it bonded to a spectator (18 starts). Another learned potential relaxed the lowest again. DFT relaxed 5 of the proposed structures.", "reaction": "2 SiH4(g) → SiH3SiH2* + 1.5 H2(g)", "its_energy_eV": {"covered": {"rev-vdW-DF2": -1.28, "r²SCAN+rVV10": -1.5, "optB88-vdW": -0.95, "RPBE": 0.13, "range": "1.63 eV, 169% of their mean size (0.55 eV without RPBE)", "signs": "differ, but only by RPBE's"}, "clean": {"rev-vdW-DF2": -2.25, "r²SCAN+rVV10": -2.47, "optB88-vdW": -2.1, "RPBE": -1.59}}, "rise_from_the_clean_face_eV": {"rev-vdW-DF2": 0.96, "r²SCAN+rVV10": 0.97, "optB88-vdW": 1.14, "RPBE": 1.73, "range": "0.77 eV, 64% of their mean size (0.18 eV without RPBE)", "signs": "agree"}, "in_rev-vdW-DF2": {"bonded": "Si to 3 Mo; H to 1 Mo (×2); Si to 2 Mo", "bonded_on_the_clean_face": "Si to 3 Mo; H to 1 Mo (×2)", "bonds_to_the_slab_Å": {"Si1–Mo(s)": [2.49, 2.52, 2.54], "H3–Mo(s)": [1.84], "Si4–Mo(s)": [2.51, 2.72], "H5–Mo(s)": [1.81]}, "own_bonds_Å": {"Si1–H2": 1.5, "Si1–H3": 1.71, "Si1–Si4": 2.66, "Si4–H5": 1.72, "Si4–H6": 1.5, "Si4–H7": 1.5}, "bader_charge_e": -0.52, "bader_charges_e": {"Si1": 0.81, "H2": -0.61, "H3": -0.5, "Si4": 1.55, "H5": -0.49, "H6": -0.65, "H7": -0.64}, "work_function_eV": {"the_layer_alone": 4.38, "with_it": 4.5}, "wavenumbers_cm-1": "145 178 188 265 279 333 470 529 539 556 640 670 692 903 977 1028 1481 1545 2079 2089 2097", "to_the_nearest_spectators_Å": ["Si4–Br(l) 3.10", "H3–Br(l) 3.16", "Si1–Br(l) 3.27"], "structure_Å": "Si1 0.00 0.00 1.80; H2 -0.22 -0.21 3.27; H3 1.29 -1.12 1.63; Si4 2.23 1.41 2.15; H5 3.73 1.97 1.53; H6 2.20 2.41 3.27; H7 2.62 0.15 2.86; Mo(s) -1.45 -0.79 -0.10; Mo(s) 1.34 -0.86 -0.19; Mo(s) 0.44 1.80 0.13; Mo(s) 3.12 1.79 -0.17; Br(l) 0.29 3.82 2.00; Br(l) 3.81 -2.96 2.10; Br(l) -2.69 -1.85 1.99"}, "doubts": ["Some of these results are doubtful; see the notes after them."], "notes_on_the_results": {"doubts": ["In rev-vdW-DF2 3 of 5 starts of SiH3SiH2* didn't stay as they were. The lowest of those became SiH3* + SiH2*, 0.41 eV below the given state, which may be short-lived."]}, "run_times": ["a search for a fragment's layers with the learned potential PET-MAD (78 atoms): 1,186 s on 16 vCPUs (AMD EPYC).", "anneals by molecular dynamics, and relaxations with a learned potential, and not DFT (71 atoms): 87 s on one shared H100.", "relaxations with a learned potential, and not DFT, 2 runs (71 to 78 atoms): 1 to 2 s each on one shared H100.", "rev-vdW-DF2 relaxation of a slab in our DFT code, 10 runs (71 to 78 atoms): 37 to 299 s each on 16 vCPUs (AMD EPYC, Intel Xeon).", "rev-vdW-DF2 single point on a slab in our DFT code, with a search for lower electronic states, 4 runs (71 to 78 atoms): 21 to 912 s each on 16 vCPUs (AMD EPYC, Intel Xeon).", "a search for a fragment's poses with the learned potential PET-MAD (71 atoms): 104 s on 16 vCPUs (AMD EPYC).", "a search for a fragment's poses among spectators with the learned potential PET-MAD (78 atoms): 258 s on 16 vCPUs (Intel Xeon).", "r²SCAN+rVV10 single point on a slab in our DFT code, with a search for lower electronic states, 2 runs (71 to 78 atoms): 138 to 150 s each on 16 vCPUs (AMD EPYC).", "optB88-vdW single point on a slab in our DFT code, with a search for lower electronic states, 2 runs (71 to 78 atoms): 43 to 44 s each on 16 vCPUs (AMD EPYC).", "RPBE single point on a slab in our DFT code, with a search for lower electronic states, 2 runs (71 to 78 atoms): 32 to 63 s each on 16 vCPUs (AMD EPYC).", "rev-vdW-DF2 force constants of an adsorbate by finite differences in our DFT code, 2 runs (78 atoms): 291 to 800 s each on 16 vCPUs (AMD EPYC, Intel Xeon)."]}